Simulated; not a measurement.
{"formula": "BaGe7P12", "space_group": "R-3", "property": "surface energy and band edges", "of": {"face": "(0 2 -2 1)", "terminations": ["P, with Ge at 0.23 Å beneath it as cut", "P, with P at 0.22 Å beneath it as cut"]}, "method": {"name": "r²SCAN on a slab, with HSE06 for the band edges that are marked so", "program": "dft", "known_error": "In our tests on ten faces, ionisation energies were on average 0.4 eV off in HSE06 and 0.8 in r²SCAN, and up to 1.1 and 1.7 too low (MgO), and seven faces' affinities 0.3 and 0.4 eV off on average, and up to 0.9 and 1.2; the surface energy is untested."}, "notes": ["The band edges given are the crystal's own.", "Broken Ge–P and P–P bonds may be left dangling, and a face that rebonds can have a far lower energy and other band edges.", "The surface stress is rough: in our test on one face of a metal, it went from 0.8 to 1.9 N/m with the mesh and the thickness.", "The cut isn't flat, but goes round some atoms.", "The cut breaks 5.4 Ba–P (3.54 to 3.74 Å), 5.4 Ge–P (2.30 to 2.56 Å) and 1.1 P–P (2.19 Å) bonds per nm², for the two new faces together.", "The slab's two sides differ, so its energy and stress are their means, and any pair of numbers is in the order of the terminations.", "The slab is bare and stoichiometric. A learned potential (PET-OMat) chose its cut and starting positions, from which r²SCAN relaxed it, with its middle held. A reconstruction may have been missed.", "The remaining notes are on the crystal's structure and ground state.", "The gap in r²SCAN is typically 20 to 30% too narrow, by our tests."], "caution": "Some of these results are doubtful; see the notes after them.", "structure": {"cell": {"a": 12.728, "c": 9.342}, "sites": [["Ba", "3a", 0, 0, 0], ["Ge", "3b", 0, 0, 0.5], ["Ge", "18f", 0.0296, 0.4284, 0.0461], ["P", "18f", 0.0047, 0.5701, 0.7062], ["P", "18f", 0.067, 0.8945, 0.6815]], "relaxed_in": "r²SCAN", "starting_structure": "a calculated one from the Open Quantum Materials Database", "slab": {"atoms": 100, "thickness_A": 23.7, "surface_cell": {"a": 9.63, "b": 9.63, "gamma": 97.3}}}, "values": {"mean_surface_energy_J_per_m2": 0.72, "ionisation_energy_eV": [5.18, 5.1], "electron_affinity_eV": [3.9, 3.82], "ionisation_energy_hse06_eV": [5.34, 5.27], "electron_affinity_hse06_eV": [3.72, 3.65], "work_function_eV": [5.03, 4.94], "mean_tensile_surface_stress_averaged_over_directions_N_per_m": 0.4, "outer_atoms_move_out_from_slab_middle_A": [{"P": 0.04}, {"P": -0.71}]}, "ground_state": {"method": "r²SCAN", "program": "dft", "energy_above_hull_meV_per_atom": 0, "magnetic_order": "none"}, "notes_on_the_results": {"notes": ["Relaxing forms new P–P bonds of 2.26 Å in place of severed ones.", "It moves P atoms by up to 1.6 Å, so the values are of a face that has rearranged, and may no longer end as it was cut.", "The slab has no gap, because its faces have states of their own or charge passes between them. Moments or a larger reconstruction could open a gap and lower the energy.", "HSE06 was run on a mesh that is coarse for a slab with no gap, so its band edges are less sure.", "Another cut of this face gives 0.73 J/m²."]}, "run_times": {"this_property": ["The learned potential PET-OMat, first guess at the structure, which DFT may not use (20 atoms): 8 s on 4 vCPUs (AMD EPYC).", "The learned potential PET-OMat, screening and relaxations of candidate slabs, 3 runs (at most 128 atoms): from 1.7 min (1 face) to 9.1 min (13 faces) on 16 vCPUs, summing to 13 min.", "r²SCAN single point, 26 runs: from 7 s (40 atoms, 4 k-points, cell with vacuum) to 9.2 min (120 atoms, 28 k-points, cell with vacuum) on 16 vCPUs, summing to 51 min.", "r²SCAN single point, 2 runs (20 atoms): 7 s (54 k-points) and 10 s (36 k-points) on 4 vCPUs (AMD EPYC).", "r²SCAN single point, 2 runs (20 atoms): 18 s (36 k-points) and 18 s (72 k-points) on 4 vCPUs (AMD EPYC).", "r²SCAN single point, 3 runs: from 22 s (40 atoms, 9 k-points, cell with vacuum) to 2.4 min (80 atoms, 28 k-points, cell with vacuum) on 16 vCPUs (AMD EPYC), summing to 3.8 min.", "r²SCAN single point (40 atoms, 280 k-points): 6 s on one H100 GPU.", "r²SCAN relaxation in a fixed cell, 3 runs (cell with vacuum): from 29 s (40 atoms, 9 k-points, 7 steps) to 1.9 min (80 atoms, 15 k-points, 5 steps) on 16 vCPUs (AMD EPYC), summing to 3.2 min.", "r²SCAN relaxation in a fixed cell, 12 runs (cell with vacuum): from 53 s (60 atoms, 9 k-points, 8 steps) to 13 min (200 atoms, 8 k-points, 8 steps) on 16 vCPUs, summing to 40 min.", "r²SCAN single point with band energies, 5 runs (cell with vacuum): from 85 s (60 atoms, 12 k-points, bands at 17 k-points) to 17 min (200 atoms, 18 k-points, bands at 10 k-points) on 16 vCPUs (Intel Xeon), summing to 30 min.", "r²SCAN single point with band energies, 2 runs (20 atoms, bands at 1 k-point): 5 s (3×3×3 k-mesh) and 8 s (54 k-points) on 4 vCPUs (AMD EPYC).", "HSE06 single point with band energies (20 atoms, 54 k-points, bands at 3 k-points): 1.7 min on 16 vCPUs (Intel Xeon).", "HSE06 single point, 5 runs (cell with vacuum): from 58 s (40 atoms, 4 k-points) to 18 min (60 atoms, 9 k-points) on 16 vCPUs (Intel Xeon), summing to 44 min.", "HSE06 single point (120 atoms, 6 k-points, cell with vacuum): 14 min on 32 vCPUs (Intel Xeon).", "Together these used 57 vCPU-hours and 6 s of an H100.", "These runs were for 6 cuts of its faces together."]}}